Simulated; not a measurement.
{"formula": "Ga2TeS2", "space_group": "Cc", "property": "electric field gradients and quadrupole couplings", "method": {"name": "r²SCAN+rVV10", "program": "dft", "known_error": "In our tests on 74 crystals, 83 quadrupole couplings of various elements lay typically 10% from the measured ones, and within 25% four times in five, though small ones can be far off."}, "notes": ["The gradients are for atoms at rest. Vzz is the tensor's principal value of largest size. A coupling is the size of eQVzz/h, for the isotope's tabulated quadrupole moment Q (Stone, IAEA, INDC(NDS)-0833, 2021). A site's number counts its element's sites in the structure's order.", "Spin–orbit coupling is left out, which can move the gradients at and beside Te. In our tests it moved some heavy elements' by next to nothing, and Bi's in Bi₂Se₃ by over half.", "The remaining notes are on the crystal's structure and ground state.", "The gap in r²SCAN+rVV10 is typically 20 to 30% too narrow, by our tests.", "With spin–orbit coupling a gap in r²SCAN+rVV10 is usually too narrow, so it needn't be nearer the real one than the gap without."], "caution": "The crystal's structure or ground state is in some doubt; see the notes after the results.", "values": {"sites": {"Ga1": {"Vzz_1e21_V_per_m2": -5.01, "asymmetry": 0.55, "Vzz_axis": "towards a neighbouring S", "isotope": "69Ga", "quadrupole_coupling_size_MHz": 20.7, "highest_NQR_line_MHz": 10.9}, "Ga2": {"Vzz_1e21_V_per_m2": -6.15, "asymmetry": 0.4, "Vzz_axis": "at 13° to its shortest bond (to S)", "isotope": "69Ga", "quadrupole_coupling_size_MHz": 25.4, "highest_NQR_line_MHz": 13.0}, "Te": {"Vzz_1e21_V_per_m2": -22.5, "asymmetry": 0.56}, "S1": {"Vzz_1e21_V_per_m2": -10.9, "asymmetry": 0.15, "isotope": "33S", "quadrupole_coupling_size_MHz": 18.3, "highest_NQR_line_MHz": 9.16}, "S2": {"Vzz_1e21_V_per_m2": -13.9, "asymmetry": 0.64, "isotope": "33S", "quadrupole_coupling_size_MHz": 23.4, "highest_NQR_line_MHz": 12.5}}}, "structure": {"cell": {"a": 11.956, "b": 6.483, "c": 7.385, "beta": 119.77}, "sites": [["Ga", "4a", 0, 0.0707, 0], ["Ga", "4a", 0.1481, 0.4065, 0.4809], ["Te", "4a", 0.3529, 0.3598, 0.0979], ["S", "4a", 0.0313, 0.4126, 0.1149], ["S", "4a", 0.1877, 0.0886, 0.6061]], "relaxed_in": "r²SCAN+rVV10", "starting_structure": "a calculated one from the Open Quantum Materials Database"}, "ground_state": {"method": "r²SCAN+rVV10", "program": "dft", "energy_above_hull_meV_per_atom": 58, "magnetic_order": "none"}, "notes_on_the_results": {"notes": ["By Löwdin's projections, Ga1's p orbital along the axis of Vzz holds 0.61 electrons, and the two across it 0.59 each on average; Ga2's p orbital along the axis of Vzz holds 0.59 electrons, and the two across it 0.56 each on average. These counts move charge from anions to cations, so they compare only between sites with like neighbours, and to about 0.03 electron. In our tests an imbalance of under 0.2 electron followed the gradient poorly.", "The remaining notes are on the crystal's structure and ground state.", "The crystal lies 58 meV per atom above another structure of this formula, one from the Materials Project in space group I4_1md."]}, "run_times": {"this_property": ["r²SCAN+rVV10 single point with electric field gradients (10 atoms, 180 k-points): 16 s on 16 vCPUs (AMD EPYC).", "r²SCAN+rVV10 single point (10 atoms, 180 k-points): 17 s on 16 vCPUs (AMD EPYC).", "Together these used 8.8 vCPU-minutes."]}}